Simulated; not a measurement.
{"formula": "MgPd8Ga2", "space_group": "C2/m", "property": "plasma frequency and Fermi velocity", "method": {"name": "r²SCAN", "program": "The DFT code and BoltzTraP2 26.3.1", "known_error": "In our tests on 28 metals, its plasma frequencies missed the measured ones by 13% in the median and were mostly too high, most of all in the magnets Fe and FeSn, at 1.7 and 2.6 times the measured."}, "notes": ["BoltzTraP2 interpolated the bands from 7774 irreducible k-points. The sums over the Fermi surface are at 300 K, without spin–orbit coupling. The plasma frequency is Drude's, unscreened. All electrons are taken to have one mean free path λ, which isn't calculated. Correlations that make electrons heavier are left out."], "values": {"plasma_frequency_eV": 4.62, "rms_fermi_velocity_1e5_m_per_s": 5.74, "resistivity_times_mean_free_path_1e-16_ohm_m2": 14.4, "lowest_plasma_frequency_eV": 4.18, "highest_plasma_frequency_eV": 5.11, "resistivity_times_mean_free_path_along_best_axis_1e-16_ohm_m2": 12.4, "resistivity_times_mean_free_path_along_worst_axis_1e-16_ohm_m2": 16.2}, "structure": {"cell": {"a": 13.585, "b": 4.083, "c": 6.294, "beta": 109.97}, "sites": [["Mg", "2a", 0, 0, 0], ["Pd", "4i", 0.104, 0, 0.4706], ["Pd", "4i", 0.1779, 0, 0.9311], ["Pd", "4i", 0.346, 0, 0.7784], ["Pd", "4i", 0.4591, 0, 0.2705], ["Ga", "4i", 0.2828, 0, 0.3398]], "relaxed_in": "r²SCAN", "starting_structure": "a calculated one from the Alexandria database"}, "ground_state": {"method": "r²SCAN", "program": "dft", "energy_above_hull_meV_per_atom": 30, "magnetic_order": "none"}, "notes_on_the_results": {"notes": ["The plasma frequency is 5.11 eV along a, 4.51 normal to the ab plane and 4.18 along b, with a root mean square of 4.62. On their own k-mesh, these sums have 0.37 states per eV and atom at the Fermi level.", "The resistivity times λ is 12.4 × 10⁻¹⁶ Ω m² at 19° from a, 15.1 along b and 16.2 at 19° from the normal to the ab plane, with a harmonic mean of 14.4."]}, "run_times": {"this_property": ["r²SCAN single point with band energies, 18 runs (11 atoms, 300 k-points): from 12 s (bands at 121 k-points) to 35 s (bands at 972 k-points) on 16 vCPUs, summing to 8.4 min.", "BoltzTraP2, band interpolation and Boltzmann transport, 4 runs (11 atoms, 6 bands): from 6 s (121 irreducible k-points) to 39 s (2,646 irreducible k-points) on 4 vCPUs (AMD EPYC), summing to 68 s.", "BoltzTraP2, band interpolation and Boltzmann transport (11 atoms, 6 bands, 7,774 irreducible k-points): 2.7 min on 32 vCPUs (AMD EPYC).", "Together these used 3.7 vCPU-hours."]}}